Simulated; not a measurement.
{"formula": "Sc4AsS4", "space_group": "I4/m", "property": "Bader charges", "method": {"name": "r²SCAN, with Bader's analysis of the density", "program": "our DFT code", "known_error": "In our tests on over 100 crystals, our DFT code's and VASP's mean charges of an element differed by 0.01 e in the median, and by about 0.3 e at most, in perchlorates, where our DFT code's match a calculation with all the electrons."}, "notes": ["A Bader charge is not an oxidation state: in a salt it's usually smaller, and in an alloy it also counts how the atoms share the space.", "Our own script averages the atoms' charges, and gives any maximum of the density on a bond between two like atoms of a non-metal or metalloid to those atoms.", "Electrons between the atoms, as in an electride, count as an atom's unless the density has a maximum there."], "values": {"mean_charges_e": {"Sc": 1.76, "As": -1.42, "S": -1.4}, "mean_basin_volumes_Å3": {"Sc": 10.5, "As": 33.0, "S": 26.7}}, "structure": {"cell": {"a": 8.352, "c": 5.219}, "sites": [["Sc", "8h", 0.1023, 0.2945, 0], ["As", "2a", 0, 0, 0], ["S", "8h", 0.1901, 0.6023, 0]], "relaxed_in": "r²SCAN", "starting_structure": "a calculated one from the Alexandria database"}, "ground_state": {"method": "r²SCAN", "program": "our DFT code", "energy_above_hull_meV_per_atom": 73, "magnetic_order": "none"}, "run_times": {"this_property": ["Our DFT code, r²SCAN single point with Bader charges (9 atoms, 500 k-points): 15 s on 4 vCPUs (AMD EPYC)."]}}